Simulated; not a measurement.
{"property": "core-level binding energies and their shifts (XPS)", "surface": "hydroxylated α-Al₂O₃(0001), with 15.3 bridging OH per nm²", "species": "Pt(MeCp)Me3 (trimethyl(methylcyclopentadienyl)platinum), adsorbed whole. No atom of it is within bonding distance of the surface, and it has no ordinary hydrogen bond.", "structure_from": "r²SCAN+rVV10 in our DFT code relaxed it, after a search with a learned potential. It's the lowest structure found in which the adsorbate stays whole, and its reactions, which may lead lower, weren't searched for. In that functional it lies at -0.77 eV from the clean slab and the free adsorbate.", "series": ["Core levels after adsorption of compounds of Pt on hydroxylated α-Al₂O₃(0001), with 15.3 bridging OH per nm², changing the ligands", "Core levels after adsorption of Pt(MeCp)Me3 on hydroxylated crystalline oxides, changing the oxide", "Core levels after adsorption of Pt(MeCp)Me3 on the metals, nitrides and oxides that meet in selective deposition, changing the surface", "Core levels after adsorption of Pt(MeCp)Me3 on α-Al₂O₃(0001), changing how the surface is ended"], "slab": "The slab was cut from the bulk crystal, with 4 Al–O₃–Al layers, of which the lowest is held. Each outer Al was replaced by three H. Its back is bare and relaxed. Here its cell has 49 Al, 84 O, 37 H, Pt and 9 C in all, on 1.37 nm², which makes 0.73 of the added species per nm².", "definition": "A binding energy is the energy that takes one electron out of that atom's core shell, with the other electrons relaxed and the nuclei held, as in the main line of an X-ray photoelectron spectrum (XPS). It counts from the clean face's vacuum level, with the substrate's own lines held where they are on the clean face, as spectra are aligned in practice. A measured spectrum counts from the sample's Fermi level, and so lies several eV lower, so it's the distances between the lines here, the substrate's included, that compare with one. A shift is this line less the other, so that a positive one is a higher binding energy. Its initial-state part is the change in the depth of the shell's Kohn–Sham level without a hole, and its final-state part is the rest, which is negative where the hole is better screened. Satellites, multiplets and vibrations are left out.", "method": "Plane-wave PAW DFT in VASP 6.6.1, in r²SCAN, HSE06 and PBEsol, all on that one structure, with a cutoff of 450 eV, real-space projectors, Gaussian smearing of 0.05 eV, the Γ point, and the Coulomb kernel cut off across the vacuum. The PAW files are Al_GW, O, H, Pt and C. Each energy is the difference of two self-consistent total energies, with and without the hole (ΔSCF). The hole is spherical and has no spin, and the rest of the core is frozen. The runs have no spin. The electron leaves the slab. Our own classical correction turns the thin slab, with a hole in every cell, into a thick solid with one hole. It treats the hole as a charge in a layered dielectric (after Komsa and Pasquarello, Phys. Rev. Lett. 110, 095505, 2013), whose permittivity is the slab's own answer to a field in r²SCAN. With a hole the bands' fillings are held, with few or no empty bands, so VASP's warnings of too few bands and of their order are expected. The energy is minimised until a step gains under 3 meV, or for at most 16 steps (twice, if those still gain over 30), in PBEsol from the ground state's orbitals, and then in each other functional from the last one's. That aims at the state which grows out of the ground state, though where the hole pulls an empty level down, electrons can drift into it. Charges are Bader's, from critic2, and count the hole's own. They're only a rough guide to a shift, since a hole makes its atom's basin swell, and the border between two atoms of one element moves easily. So a species' gain of Bader electrons overstates what the hole draws from the slab, most of all where its atom is bonded to the surface. A bond here is a distance within about 0.4 Å of the sum of two covalent radii.", "scale": "The calculation gives only differences, so each functional is made to match one measured line of each element, which no shift depends on: Pt 4f7/2 at 71.07 eV from the Fermi level in platinum (as given by NIST Technical Note 1289), with HSE06 made to match r²SCAN on Pt(MeCp)Me3 gas instead; C 1s at 290.84 eV in CH4 gas (as given by Wang and Chong, 2025); Al 2p3/2 at 72.7 eV from the Fermi level in aluminium (as given by Preobrajenski et al., 2021), with HSE06 made to match r²SCAN on AlCl3 gas instead; O 1s at 539.9 eV in H2O gas (as given by Ozaki et al., 2016). ", "known_errors": "Our lab check was on OH, water and small molecules on oxides, half of them on TiO₂. r²SCAN missed 14 measured shifts between two lines of one element in one sample by 0.30 eV on average, or 11% of their mean size (HSE06 by 0.31 eV and PBEsol by 0.29 eV), and by 1.1 at most, and had the right sign in 14 of the 14 of 0.2 eV or more. It missed 4 distances between lines of unlike elements by 0.34 eV on average, or 0.16% (HSE06 by 0.26 eV and PBEsol by 0.53 eV), and by 0.5 at most. That met our own marks. It had no case like this one, with such a species on this sort of substrate, so these values' errors may be larger. A transition metal's own line in a compound is less sure: r²SCAN missed 6 measured shifts of Ti, Cr, Fe and Co between gases by 0.45 eV on average, or 18% (HSE06 by 0.30 eV). The scale of Pt and Al is set in a metallic crystal, and carries over to other materials less well. On such scales r²SCAN's binding energies of gases were off from measurements by -0.1 to +0.1 eV for Sn, -1.2 to -0.3 eV for Ti, -1.1 to -0.3 eV for Cr, +0.3 to +0.4 eV for Fe and +0.2 to +0.9 eV for Co (at most 0.3%), and no other element was tested. A distance between such a line and another element's has that error too, and shifts between like compounds should be surer. On the molecules by which we chose the PAW files, r²SCAN's shifts differed on average from those of all-electron PySCF, whose whole core relaxes, by 0.03 eV for Pt (2%; 3 molecules; 0.05 eV in the final-state part alone), 0.05 eV for C (1%; 10 molecules; 0.03 eV in the final-state part alone), 0.15 eV for Al (6%; 6 molecules; 0.09 eV in the final-state part alone) and 0.03 eV for O (2%; 8 molecules; 0.05 eV in the final-state part alone). In tests on a few insulators and semiconductors, a line moved by 0.03 eV on average and 0.16 at most with the holes twice as far apart, at the same coverage (21 holes, in PBEsol); by 0.03 eV on average and 0.10 at most with a thicker slab (9 holes, in PBEsol); by 0.01 eV on average and 0.08 at most with a finer k-mesh (15 holes, in PBEsol); by 0.03 eV on average and 0.13 at most with a cutoff of 600 eV and exact projectors (9 holes, in r²SCAN). Between our thin slabs of one compound, the distance of the substrate's own lines from each other varies by up to about 0.4 eV (0.7 in SrTiO₃). No shift of a surface species from a free molecule was checked against measurements, and such a one also has the error of the face's vacuum level. The lines are for this coverage, and include the field of the species in the other cells. In three PBEsol tests outside metals, a quarter of the coverage moved a line by 0.14 to 0.37 eV, or 14 to 27% of the species' change to the vacuum level. A line also depends on its structure: bonds 0.02 Å shorter moved one molecule's Hf 4f by 0.22 eV.", "substrate": {"about": "Its own lines are of a hole on one atom near the clean slab's middle, which is only 4 Å under its outermost atoms, moved by their initial-state shifts to the mean of that element's atoms there.", "binding_energy_eV": {"Al 2p3/2": {"r²SCAN": 77.52, "HSE06": 77.42, "PBEsol": 77.28}, "O 1s": {"r²SCAN": 534.24, "HSE06": 534.16, "PBEsol": 534.34}}, "standard_deviation_of_those_atoms'_levels_in_r²SCAN_eV": {"Al": 0.13, "O": 0.04}, "electronic_permittivity_in_the_slab's_middle_in_r²SCAN": 3.1, "change_of_the_vacuum_level_from_the_clean_face's_in_r²SCAN_eV": 0.04}, "lines": [{"line": "Pt 4f7/2", "atom": "Pt1", "which_is": "Pt in Pt(MeCp)Me3 (which has no bond to the surface), bonded to 8 C", "atoms_like_it_with_itself": 1, "bond_lengths_ang": {"C": "2.06 to 2.35"}, "height_over_the_clean_face's_outermost_heavy_atom_ang": 4.0, "binding_energy_eV": {"r²SCAN": 78.27, "HSE06": 78.27, "PBEsol": 77.94}, "shifts": [{"from": "free Pt(MeCp)Me3's Pt bonded to 8 C", "eV": {"r²SCAN": -0.72, "HSE06": -0.73, "PBEsol": -0.76}, "initial-state_part_in_r²SCAN_eV": 0.0, "final-state_part_in_r²SCAN_eV": -0.72}], "in_r²SCAN": {"bader_charge_without_and_with_the_hole_e": [0.47, 0.44], "species'_gain_of_bader_electrons_with_the_hole": 0.06, "correction_for_the_hole's_images_already_included_eV": 2.76}}, {"line": "C 1s", "atom": "C2", "which_is": "C in Pt(MeCp)Me3 (which has no bond to the surface), bonded to H, 2 C and Pt", "atoms_like_it_with_itself": 4, "bond_lengths_ang": {"H": [1.08], "C": [1.42, 1.44], "Pt": [2.32]}, "height_over_the_clean_face's_outermost_heavy_atom_ang": 5.1, "binding_energy_eV": {"r²SCAN": 289.29, "HSE06": 289.38, "PBEsol": 289.38}, "shifts": [{"from": "free Pt(MeCp)Me3's C bonded to H, 2 C and Pt (the one at 289.97 eV in r²SCAN, 1.43, 1.43 and 2.33 Å from its heavy neighbours)", "eV": {"PBEsol": -0.72}, "initial-state_part_in_r²SCAN_eV": 0.0}], "in_r²SCAN": {"bader_charge_without_and_with_the_hole_e": [-0.09, -1.21], "species'_gain_of_bader_electrons_with_the_hole": 0.05, "range_of_the_like_atoms'_initial-state_shifts_from_this_one_eV": [-0.31, 0.18], "correction_for_the_hole's_images_already_included_eV": 2.79}}, {"line": "C 1s", "atom": "C3", "which_is": "C in Pt(MeCp)Me3 (which has no bond to the surface), bonded to 3 H and Pt", "atoms_like_it_with_itself": 3, "bond_lengths_ang": {"H": [1.09, 1.09, 1.09], "Pt": [2.06]}, "height_over_the_clean_face's_outermost_heavy_atom_ang": 5.6, "binding_energy_eV": {"r²SCAN": 288.62, "HSE06": 288.63, "PBEsol": 288.68}, "shifts": [{"from": "free Pt(MeCp)Me3's C bonded to 3 H and Pt", "eV": {"r²SCAN": -0.66, "HSE06": -0.66, "PBEsol": -0.7}, "initial-state_part_in_r²SCAN_eV": -0.05, "final-state_part_in_r²SCAN_eV": -0.61}], "in_r²SCAN": {"bader_charge_without_and_with_the_hole_e": [-0.11, -1.01], "species'_gain_of_bader_electrons_with_the_hole": 0.05, "range_of_the_like_atoms'_initial-state_shifts_from_this_one_eV": [-0.08, 0.04], "correction_for_the_hole's_images_already_included_eV": 2.87}}, {"line": "C 1s", "atom": "C4", "which_is": "C in Pt(MeCp)Me3 (which has no bond to the surface), bonded to 3 C and Pt", "atoms_like_it_with_itself": 1, "bond_lengths_ang": {"C": [1.42, 1.43, 1.49], "Pt": [2.35]}, "height_over_the_clean_face's_outermost_heavy_atom_ang": 3.7, "binding_energy_eV": {"r²SCAN": 289.7, "HSE06": 289.81, "PBEsol": 289.81}, "shifts": [{"from": "free Pt(MeCp)Me3's C bonded to 3 C and Pt", "eV": {"r²SCAN": -0.83, "HSE06": -0.83, "PBEsol": -0.87}, "initial-state_part_in_r²SCAN_eV": -0.12, "final-state_part_in_r²SCAN_eV": -0.71}], "in_r²SCAN": {"bader_charge_without_and_with_the_hole_e": [-0.11, -1.2], "species'_gain_of_bader_electrons_with_the_hole": 0.06, "correction_for_the_hole's_images_already_included_eV": 2.75}}, {"line": "C 1s", "atom": "C5", "which_is": "C in Pt(MeCp)Me3 (which has no bond to the surface), bonded to 3 H and C", "atoms_like_it_with_itself": 1, "bond_lengths_ang": {"H": [1.09, 1.09, 1.1], "C": [1.49]}, "height_over_the_clean_face's_outermost_heavy_atom_ang": 3.2, "binding_energy_eV": {"r²SCAN": 289.81, "HSE06": 289.83, "PBEsol": 289.76}, "shifts": [{"from": "free Pt(MeCp)Me3's C bonded to 3 H and C", "eV": {"r²SCAN": -1.0, "HSE06": -1.0, "PBEsol": -1.05}, "initial-state_part_in_r²SCAN_eV": -0.17, "final-state_part_in_r²SCAN_eV": -0.83}], "in_r²SCAN": {"bader_charge_without_and_with_the_hole_e": [0.05, -1.13], "species'_gain_of_bader_electrons_with_the_hole": 0.05, "correction_for_the_hole's_images_already_included_eV": 2.68}}], "agreement_of_the_functionals": {"shifts_whose_sign_they_agree_on": 5, "shifts_whose_sign_they_disagree_on": 0, "their_mean_span": "0.04 eV, or 5% of the shifts' mean size"}, "structure": {"about": "In Å, with z along the outward normal. The atoms with lines are numbered, and the rest of the species and the slab's nearest atoms follow.", "cell_ang": [[12.576, 0.0, 0.0], [-6.288, 10.891, 0.0], [0.0, 0.0, 23.0]], "atoms": ["Pt1 0.00 0.00 0.00", "C2 1.37 -1.55 1.06", "C3 -1.24 0.58 1.54", "C4 1.31 -1.93 -0.30", "C5 0.77 -3.22 -0.83", "C 1.87 -0.87 -1.08", "C 2.31 0.15 -0.17", "C 1.99 -0.26 1.15", "H 1.02 -2.15 1.89", "H 0.25 -3.08 -1.78", "H 0.08 -3.68 -0.13", "H 1.60 -3.92 -1.00", "H 2.00 -0.84 -2.15", "H 2.77 1.08 -0.45", "H 2.20 0.29 2.05", "C -1.71 -0.73 -0.89", "H -1.40 -1.53 -1.56", "H -2.23 0.05 -1.45", "H -2.39 -1.14 -0.14", "C -0.49 1.83 -0.83", "H -0.62 1.75 -1.90", "H 0.30 2.54 -0.60", "H -1.43 2.20 -0.40", "H -0.82 1.45 2.04", "H -2.24 0.82 1.18", "H -1.31 -0.25 2.26", "H -2.40 -1.25 -3.20", "O 2.53 0.07 -4.05", "H 1.24 1.81 -3.20", "H -1.23 2.24 -4.03", "H 0.08 -0.13 -3.16", "H 1.04 -4.78 -3.19", "H 2.24 -2.92 -3.25", "H -0.34 -2.41 -4.02", "O -1.98 1.62 -4.04", "O 1.81 -2.59 -4.04", "O -1.08 -3.04 -4.03", "O 0.89 2.08 -4.06", "H 3.28 0.68 -4.02", "O -0.04 -0.38 -4.08", "O -2.72 -1.03 -4.08", "H 4.63 -1.68 -3.18", "Al 2.92 -1.46 -4.95", "H -0.75 4.50 -3.18", "H -4.36 1.44 -3.19", "O 0.87 -5.04 -4.09", "H -3.46 -3.23 -3.18", "O 4.46 -1.94 -4.09", "H -3.20 3.34 -3.22", "O -0.93 4.28 -4.09"]}, "run_times": ["the ground state of a slab in VASP, in PBEsol and then r²SCAN and then HSE06, with its answer to a field (180 atoms): 2,596 s on 16 vCPUs (AMD EPYC).", "a core hole of a slab in VASP, in PBEsol and then r²SCAN and then HSE06, 5 runs (180 atoms): 929 to 1,318 s each on 16 vCPUs (AMD EPYC, Intel Xeon)."]}